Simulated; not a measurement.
{"material": "MoN on 3C-SiC(110)", "family": "contacts to silicon carbide", "design": {"semiconductor": "3C-SiC", "face": "(110)", "contact": "MoN"}, "name": "MoN on 3C-SiC(110)", "semiconductor": "3C-SiC", "semiconductor_face": "(110)", "contact": "MoN", "contact_structure": "rock salt", "contact_space_group": "Fm-3m", "spin": "none, so any magnetic order is left out", "terminating_element": null, "segregated_element": null, "method": "Periodic cells of alternating semiconductor and contact, each with two interfaces and its own orientation of the contact, which takes the strain. The learned potential PET-MAD chose each cell's endings and arrangement. Our DFT code then relaxed all but the semiconductor's middle in r²SCAN (PAW, 480 eV). A barrier joins r²SCAN's Fermi level to the bulk's HSE06 band edges through the electrostatic potential in that middle, with spin–orbit coupling in the valence edge. It and the interface energy are means of the cell's two interfaces. The interface energy is against the bulk semiconductor and a bulk supercell of the strained contact that is free to distort, at the chemical potentials given, which are in the middle of any range that is left free, and against the pure element for any added atoms. That supercell has the area in which the cell was searched, and is at least 8 Å thick. The interface energy with no reservoir has each cell at the potentials that favour it least, of those that the two crystals allow. A relaxation has settled once its forces are under 0.12 eV/Å and the next step promises under 0.03 eV, or once they are under 0.35 eV/Å and two steps have gained under 0.03 eV.", "check_against_measurements": {"summary": "This method failed its comparison with measurements on such contacts. Against 8 published barriers of cleanly laid or reacted contacts on bare 6H-SiC, it was 0.39 eV off (root mean square), and 0.18 eV too high on average. Seven more, on oxygen-covered 3C-SiC, were 0.71 eV too low. Over all 15, the difference between two contacts was 0.51 eV off, which is worse than the 0.41 eV of predicting none, and had the right sign in only 12 of 23 pairs that differ by 0.2 eV or more. Most compounds, and interface energies, are unchecked. The calculated gaps are 0.11 to 0.14 eV under the measured ones in Hara's thesis (Kyoto University). So these values are this method's, and aren't known to be a real contact's.", "properties": {}}, "notes": ["with one cell, the barrier is that of the arrangement found, and another search could give a different one", "every interface is clean and at 0 K; the search lets the outer 3 to 4 Å of each crystal mix, which for a reactive metal can take up most or all of the contact, as that may be only 11 Å thick", "the search is short and can miss the lowest arrangement, and the barriers have no image lowering or band bending", "the k-mesh is shifted to leave out the zone's centre, so states at a band's very edge aren't sampled; a negative barrier means that the Fermi level lies in the band, and its size is rough", "VASP supplied the band edges' small steps from the k-mesh to the true extrema, and the spin–orbit shift"], "electron_barrier_eV": 0.19, "hole_barrier_eV": 2.04, "hse06_band_gap_eV": 2.22, "interface_energy_J_per_m2": 0.55, "interface_energy_with_no_reservoir_J_per_m2": 0.55, "values_are": "means over the cells", "cells_without_a_result": 0, "barrier_standard_error_eV": 0.27, "barrier_standard_error_is": "from the 0.27 eV by which such a contact's cells usually scatter", "chemical_potentials_against_the_elements_eV": {"Si": -0.36, "C": -0.36, "Mo": -0.08, "N": -0.08}, "cells": [{"contact_face": "(110)", "contact_strains_percent": [0.7, 0.7], "area_angstrom2": 26.8, "formula": "C32Mo18N18Si32", "electron_barrier_eV": 0.19, "hole_barrier_eV": 2.04, "interface_energy_J_per_m2": 0.55, "k_mesh": [6, 6, 1], "largest_force_eV_per_angstrom": 0.118, "relaxation_settled": true, "thickest_mixed_layer_angstrom": 0.0, "contact_atoms": 36, "contact_atoms_over_3.6_angstrom_from_the_semiconductors": 20, "structure_from_the_learned_potential": {"lattice_angstrom": [[3.079, 4.354, 0.0], [-3.079, 4.354, 0.0], [-1.554, 2.087, 38.489]], "species": ["Mo", "Mo", "N", "N", "N", "N", "Mo", "Mo", "Mo", "Mo", "N", "N", "C", "C", "Si", "Si", "Si", "Si", "C", "C", "C", "C", "Si", "Si", "C", "C", "Si", "Si", "Si", "C", "Si", "C", "Si", "C", "Si", "C", "Si", "C", "Si", "C", "Si", "C", "Si", "C", "Si", "C", "Si", "C", "Si", "C", "Si", "C", "Si", "C", "Si", "C", "Si", "C", "Si", "C", "Si", "Si", "C", "C", "Si", "Si", "C", "C", "C", "C", "Si", "Si", "Si", "Si", "C", "C", "N", "N", "Mo", "Mo", "Mo", "Mo", "N", "N", "N", "N", "Mo", "Mo", "N", "N", "Mo", "Mo", "N", "N", "Mo", "Mo", "N", "N", "Mo", "Mo"], "cartesian_positions_angstrom": [[-1.531, 3.388, -16.47], [1.549, 3.361, -16.496], [1.541, 5.676, -16.144], [-1.537, 5.664, -16.245], [0.017, 3.36, -14.896], [-0.009, 7.714, -14.896], [-0.046, 5.505, -14.547], [0.054, 1.153, -14.549], [-1.534, 3.734, -13.451], [1.546, 3.759, -13.454], [-1.539, 5.785, -13.063], [1.541, 5.806, -13.116], [0.003, 7.636, -11.573], [-0.004, 3.282, -11.573], [1.539, 2.184, -11.469], [-1.54, 2.168, -11.481], [0.004, -0.005, -10.034], [-0.003, 4.348, -10.034], [-1.539, 5.433, -9.994], [1.539, 5.426, -10.001], [0.001, 7.621, -8.479], [-0.001, 3.267, -8.478], [1.539, 2.18, -8.456], [-1.539, 2.178, -8.459], [1.539, 5.441, -6.93], [-1.54, 5.442, -6.928], [-0.001, 4.354, -6.93], [0.0, 0.0, -6.93], [-1.538, 6.531, -5.385], [0.0, 7.62, -5.392], [-1.539, 2.177, -5.386], [0.001, 3.265, -5.392], [-3.079, 4.354, -3.848], [-1.539, 5.442, -3.848], [0.0, 4.354, -3.848], [1.539, 5.442, -3.848], [-1.539, 6.531, -2.309], [0.0, 7.619, -2.309], [-1.539, 2.177, -2.309], [0.0, 3.265, -2.309], [-3.079, 4.354, -0.77], [-1.539, 5.442, -0.77], [0.0, 4.354, -0.77], [1.539, 5.442, -0.77], [-1.539, 6.531, 0.77], [0.0, 7.619, 0.77], [-1.539, 2.177, 0.77], [0.0, 3.265, 0.77], [-3.079, 4.354, 2.309], [-1.539, 5.442, 2.309], [0.0, 4.354, 2.309], [1.539, 5.442, 2.309], [-1.539, 6.531, 3.848], [0.0, 7.619, 3.848], [-1.539, 2.177, 3.848], [0.0, 3.265, 3.848], [-3.079, 4.353, 5.387], [-1.54, 5.441, 5.39], [-0.001, 4.353, 5.387], [1.538, 5.441, 5.391], [1.539, 2.174, 6.93], [-1.54, 2.175, 6.93], [-0.0, 3.262, 6.929], [-0.001, 7.616, 6.93], [-0.001, 4.352, 8.459], [-0.001, -0.002, 8.459], [-1.54, 5.439, 8.478], [1.538, 5.44, 8.477], [0.0, 7.601, 9.998], [0.0, 3.247, 9.998], [1.54, 2.165, 10.034], [-1.539, 2.165, 10.034], [0.002, -0.006, 11.479], [0.001, 4.347, 11.479], [-1.538, 5.457, 11.572], [1.54, 5.456, 11.572], [-0.002, 7.978, 13.097], [-0.002, 3.625, 13.099], [-0.002, 5.967, 13.447], [-0.002, 1.615, 13.447], [1.54, 3.405, 14.588], [-1.544, 3.405, 14.588], [-1.545, 5.456, 14.717], [1.537, 5.457, 14.717], [-0.006, 3.797, 16.133], [-0.006, 8.149, 16.147], [-0.005, 1.498, 16.218], [-0.005, 5.854, 16.212], [-1.541, 5.557, 17.765], [1.523, 5.557, 17.766], [-1.536, 3.269, 17.434], [1.53, 3.269, 17.433], [-0.008, 7.762, 19.035], [-0.008, 3.392, 19.094], [-0.007, 5.442, 19.382], [-0.007, 1.126, 19.37], [-1.539, 6.016, 20.684], [1.521, 6.017, 20.683], [-1.615, 3.654, 20.687], [1.597, 3.654, 20.686]]}, "structure_relaxed_in_r2scan": {"lattice_angstrom": [[3.079, 4.354, 0.0], [-3.079, 4.354, 0.0], [-1.541, 1.907, 38.762]], "species": ["Mo", "Mo", "N", "N", "N", "N", "Mo", "Mo", "Mo", "Mo", "N", "N", "C", "C", "Si", "Si", "Si", "Si", "C", "C", "C", "C", "Si", "Si", "C", "C", "Si", "Si", "Si", "C", "Si", "C", "Si", "C", "Si", "C", "Si", "C", "Si", "C", "Si", "C", "Si", "C", "Si", "C", "Si", "C", "Si", "C", "Si", "C", "Si", "C", "Si", "C", "Si", "C", "Si", "C", "Si", "Si", "C", "C", "Si", "Si", "C", "C", "C", "C", "Si", "Si", "Si", "Si", "C", "C", "N", "N", "Mo", "Mo", "Mo", "Mo", "N", "N", "N", "N", "Mo", "Mo", "N", "N", "Mo", "Mo", "N", "N", "Mo", "Mo", "N", "N", "Mo", "Mo"], "cartesian_positions_angstrom": [[-1.539, 3.417, -16.57], [1.54, 3.28, -16.576], [1.54, 5.709, -16.179], [-1.539, 5.627, -16.25], [0.017, 3.431, -14.907], [-0.016, 7.784, -14.906], [-0.031, 5.52, -14.549], [0.032, 1.166, -14.549], [-1.538, 3.8, -13.487], [1.54, 3.825, -13.475], [-1.539, 5.847, -13.106], [1.54, 5.863, -13.126], [0.001, 7.636, -11.556], [-0.0, 3.283, -11.556], [1.539, 2.207, -11.466], [-1.539, 2.2, -11.47], [0.002, 0.0, -10.031], [-0.001, 4.352, -10.029], [-1.538, 5.434, -9.997], [1.539, 5.432, -10.0], [0.001, 7.622, -8.475], [-0.0, 3.269, -8.471], [1.539, 2.183, -8.459], [-1.539, 2.182, -8.461], [1.54, 5.439, -6.93], [-1.54, 5.438, -6.93], [0.0, 4.351, -6.927], [-0.0, -0.004, -6.93], [-1.538, 6.528, -5.39], [-0.0, 7.617, -5.387], [-1.54, 2.175, -5.389], [0.0, 3.261, -5.386], [-3.079, 4.354, -3.848], [-1.539, 5.442, -3.848], [0.0, 4.354, -3.848], [1.539, 5.442, -3.848], [-1.539, 6.531, -2.309], [0.0, 7.619, -2.309], [-1.539, 2.177, -2.309], [0.0, 3.265, -2.309], [-3.079, 4.354, -0.77], [-1.539, 5.442, -0.77], [0.0, 4.354, -0.77], [1.539, 5.442, -0.77], [-1.539, 6.531, 0.77], [0.0, 7.619, 0.77], [-1.539, 2.177, 0.77], [0.0, 3.265, 0.77], [-3.079, 4.354, 2.309], [-1.539, 5.442, 2.309], [0.0, 4.354, 2.309], [1.539, 5.442, 2.309], [-1.539, 6.531, 3.848], [0.0, 7.619, 3.848], [-1.539, 2.177, 3.848], [0.0, 3.265, 3.848], [-3.079, 4.356, 5.385], [-1.541, 5.443, 5.39], [0.0, 4.358, 5.384], [1.54, 5.443, 5.391], [1.539, 2.184, 6.926], [-1.54, 2.184, 6.926], [0.0, 3.271, 6.926], [-0.0, 7.625, 6.928], [-0.0, 4.365, 8.458], [-0.0, 0.012, 8.458], [-1.539, 5.451, 8.467], [1.538, 5.451, 8.467], [0.0, 7.606, 9.987], [-0.0, 3.256, 9.993], [1.539, 2.177, 10.027], [-1.539, 2.176, 10.027], [-0.0, 0.024, 11.455], [0.0, 4.372, 11.468], [-1.539, 5.459, 11.556], [1.539, 5.458, 11.555], [-0.001, 8.017, 13.084], [-0.0, 3.675, 13.114], [-0.004, 5.972, 13.48], [0.001, 1.622, 13.451], [1.567, 3.347, 14.537], [-1.569, 3.346, 14.536], [-1.543, 5.6, 14.891], [1.542, 5.599, 14.887], [-0.002, 3.456, 16.182], [-0.0, 7.817, 16.274], [-0.006, 1.342, 16.543], [0.001, 5.743, 16.558], [-1.532, 5.355, 18.019], [1.529, 5.355, 18.024], [-1.442, 3.109, 17.728], [1.44, 3.107, 17.726], [-0.001, 7.601, 19.275], [-0.001, 3.179, 19.378], [-0.001, 5.193, 19.684], [-0.001, 0.957, 19.678], [-1.501, 5.838, 20.936], [1.499, 5.837, 20.936], [-1.67, 3.438, 20.944], [1.668, 3.438, 20.944]]}}], "notes_on_the_results": {"notes": ["at this strain the contact's ideal crystal is unstable, and distorts in the cell as it does in the bulk; the interface energy is rough, since a thin film needn't distort just as that bulk does, and each 0.03 eV an atom between them is worth about 0.3 J/m², or 59% of the interface energy", "the learned potential has this contact's own cell up to 44% from r²SCAN's, so its choice of cells is less sure"]}, "run_times": ["structure search with the learned potential PET-MAD, 3 runs (100 to 190 atoms): 440 to 663 s each on 16 vCPUs (AMD EPYC, Intel Xeon).", "r²SCAN relaxation in our DFT code (100 atoms): 412 s on 16 vCPUs (Intel Xeon).", "r²SCAN single point in our DFT code (100 atoms): 323 s on 16 vCPUs (Intel Xeon).", "relaxation of the strained bulk contact with the learned potential PET-MAD (2 atoms): 13 s on 4 vCPUs (AMD EPYC).", "relaxations of a shaken bulk supercell with the learned potential PET-MAD (24 atoms): 31 s on 16 vCPUs (Intel Xeon).", "r²SCAN relaxation of a bulk supercell of the contact in our DFT code (24 atoms): 42 s on 16 vCPUs (AMD EPYC).", "r²SCAN single point of a bulk supercell of the contact in our DFT code, 2 runs (24 atoms): 19 to 23 s each on 16 vCPUs (AMD EPYC).", "r²SCAN single points of the bulk references in our DFT code (2 atoms): 6 s on 16 vCPUs (AMD EPYC)."]}